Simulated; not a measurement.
{"formula": "C11H11N5O5", "space_group": "P-1", "property": "orbital make-up of the electronic states", "method": {"name": "r²SCAN+rVV10, with Löwdin's projections of the states", "program": "our DFT code", "known_error": "In our tests on 61 crystals, our DFT code and VASP agreed within 0.05 eV on a centre and 1 point on a share nine times in ten, but another choice of orbitals often changes a share by 10 to 60% of itself, and typically moves a centre by 0.1 eV, or by 0.3 for an early metal's d and 0.7 for a metal's p."}, "notes": ["Our DFT code projects the states on free atoms' orbitals, made orthogonal by Löwdin's method, and our own script averages over energy, so counts and shares are approximate.", "A shell's centre is the mean energy of the middle 80% of its filled states, over all its element's atoms, and its marks are the means around their 10% and 90% points. Its count includes its share of the bonds, so a formally empty shell has one too.", "Energies are from the valence-band top, and states are counted down to −12 eV. A shell may have gaps between its marks, so its centre is a mean and needn't be a level. Weight in a distant band can pull a mark far out, and the centre too.", "The shares of the highest filled and the lowest empty state are means over any states that are degenerate with them. Those within 0.3 eV can differ, since a flatter band nearby can outweigh that state.", "The rest of the states lies in shells that aren't named, such as most elements' outer s, or in no orbital, as between the atoms."], "caution": "Some of these results are doubtful; see the notes after them.", "structure": {"cell": {"a": 7.151, "b": 9.442, "c": 10.103, "alpha": 102.59, "beta": 107.26, "gamma": 109.25}, "sites": [["C", "2i", 0.004, 0.1505, 0.3131], ["C", "2i", 0.1003, 0.4252, 0.1121], ["C", "2i", 0.116, 0.1596, 0.4565], ["C", "2i", 0.1577, 0.3484, 0.0084], ["C", "2i", 0.2, 0.0399, 0.221], ["C", "2i", 0.2496, 0.5004, 0.2578], ["C", "2i", 0.2727, 0.1003, 0.4789], ["C", "2i", 0.3588, 0.343, 0.0519], ["C", "2i", 0.4209, 0.2592, 0.9409], ["C", "2i", 0.4502, 0.4961, 0.3044], ["C", "2i", 0.4968, 0.5847, 0.8], ["H", "2i", 0.0575, 0.5743, 0.9182], ["H", "2i", 0.0476, 0.2928, 0.8931], ["H", "2i", 0.0797, 0.2086, 0.5477], ["H", "2i", 0.1512, 0.9658, 0.0055], ["H", "2i", 0.1997, 0.7586, 0.6348], ["H", "2i", 0.2355, 0.806, 0.8194], ["H", "2i", 0.3394, 0.1672, 0.7268], ["H", "2i", 0.3453, 0.9248, 0.1193], ["H", "2i", 0.34, 0.5874, 0.7676], ["H", "2i", 0.4228, 0.9936, 0.3712], ["H", "2i", 0.4368, 0.4423, 0.5815], ["O", "2i", 0.0274, 0.6081, 0.3199], ["O", "2i", 0.2905, 0.2198, 0.804], ["O", "2i", 0.3133, 0.6391, 0.4971], ["O", "2i", 0.3883, 0.0987, 0.6016], ["O", "2i", 0.4182, 0.7682, 0.0219], ["N", "2i", 0.047, 0.0924, 0.1964], ["N", "2i", 0.1537, 0.7984, 0.7156], ["N", "2i", 0.1925, 0.588, 0.3652], ["N", "2i", 0.2552, 0.9888, 0.1108], ["N", "2i", 0.3067, 0.0374, 0.3559]], "relaxed_in": "r²SCAN+rVV10", "starting_structure": "a measured one from the Crystallography Open Database"}, "values": {"filled_shells": {"C 2p": {"electrons_per_atom": 2.5, "centre_eV": -5.71, "lower_mark_eV": -10.1, "upper_mark_eV": -1.7}, "H 1s": {"electrons_per_atom": 0.6, "centre_eV": -7.2, "lower_mark_eV": -10.6, "upper_mark_eV": -4.3}, "O 2p": {"electrons_per_atom": 4.5, "centre_eV": -4.37, "lower_mark_eV": -9.0, "upper_mark_eV": -1.8}, "N 2p": {"electrons_per_atom": 3.4, "centre_eV": -5.72, "lower_mark_eV": -10.0, "upper_mark_eV": -1.2}}, "shares_within_0.3_eV_of_the_valence_band_top_percent": {"C 2p": 55, "N 2p": 34, "O 2p": 10, "the rest": 2}, "shares_within_0.3_eV_of_the_conduction_band_bottom_percent": {"O 2p": 42, "C 2p": 31, "N 2p": 24, "the rest": 3}, "shares_of_the_highest_filled_state_percent": {"C 2p": 54, "N 2p": 35, "O 2p": 10, "the rest": 2}, "shares_of_the_lowest_empty_state_percent": {"O 2p": 41, "C 2p": 32, "N 2p": 23, "the rest": 3}}, "ground_state": {"method": "r²SCAN+rVV10", "program": "our DFT code", "energy_above_hull_meV_per_atom": 237, "magnetic_order": "none"}, "notes_on_the_results": {"notes": ["What a shell has below the lowest energy that is counted, as in the 2s bands of N, O and F, is left out, so its count can be short. That limit may run through a band here, so the marks and centres of C 2p and H 1s may depend on it.", "The remaining notes are on the crystal's structure and ground state.", "Its volume ends 8% smaller than in the measured structure from which it began. The calculation leaves out thermal and zero-point expansion.", "In our tests on crystals of molecules, so narrow a gap in r²SCAN+rVV10 was typically 25 to 40% narrower than HSE06's, which may itself be too narrow."]}, "run_times": {"this_property": ["Our DFT code, r²SCAN+rVV10 single point with density of states (64 atoms, 36 k-points, 378-point k-mesh for the density of states): 2.9 min on 16 vCPUs (AMD EPYC)."]}}